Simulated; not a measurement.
{"formula": "La6FeBi2", "space_group": "Fm-3m", "property": "Bader charges", "method": {"name": "r²SCAN+rVV10, with Bader's analysis of the density", "program": "our DFT code", "known_error": "In our tests on over 100 crystals, our DFT code's and VASP's mean charges of an element differed by 0.01 e in the median, and by about 0.3 e at most, in perchlorates, where our DFT code's match a calculation with all the electrons."}, "notes": ["A Bader charge is not an oxidation state: in a salt it's usually smaller, and in an alloy it also counts how the atoms share the space.", "Our own script averages the atoms' charges, and gives any maximum of the density on a bond between two like atoms of a non-metal or metalloid to those atoms.", "Electrons between the atoms, as in an electride, count as an atom's unless the density has a maximum there.", "The values leave out spin–orbit coupling.", "The remaining notes are on the crystal's structure and ground state.", "r²SCAN puts the magnetic metals Cr, Fe and Co too low in energy beside many of their compounds, so one that has been made can seem unstable, most of all where that element is among its competing phases."], "caution": "The crystal's structure or ground state is in some doubt; see the notes after the results.", "values": {"mean_charges_e": {"La": 0.81, "Fe": -1.39, "Bi": -1.73}, "mean_basin_volumes_Å3": {"La": 27.6, "Fe": 19.0, "Bi": 45.5}}, "structure": {"cell": {"a": 10.33}, "sites": [["La", "24e", 0.2516, 0, 0], ["Fe", "4a", 0, 0, 0], ["Bi", "8c", 0.25, 0.25, 0.25]], "relaxed_in": "r²SCAN+rVV10", "starting_structure": "a calculated one from the Alexandria database"}, "ground_state": {"method": "r²SCAN+rVV10", "program": "our DFT code", "energy_above_hull_meV_per_atom": 94, "magnetic_order": "none"}, "notes_on_the_results": {"notes": ["The remaining notes are on the crystal's structure and ground state.", "Another structure of this formula, one built by analogy in space group Amm2, lies 10 meV per atom below the crystal."]}, "run_times": {"this_property": ["Our DFT code, r²SCAN+rVV10 single point with Bader charges (9 atoms, 7×7×7 k-mesh): 23 s on 4 vCPUs (AMD EPYC)."]}}